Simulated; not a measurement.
{"material": "amorphous SiO₂/largely crystalline HfO₂ with an oxide layer of 75% B and 25% Lu", "family": "dipole layers between amorphous silica and largely crystalline hafnia", "design": {"dopant": "Lu", "codopant": "B", "share": 75}, "added_cations_1e14_per_cm2": {"B": 5.44, "Lu": 1.81}, "method": "Learned potentials made this structure. NEP89 quenched the two films, and PET-MAD relaxed them, and then, with every mass set to 25 u, melted the middle of the stack at 5000 K, held it at 3200 K for 4.5 ps, cooled it to 1400 K in 9 ps and then to 100 K, and relaxed it. r²SCAN at 500 eV (PAW, Γ point, dipole correction) then relaxed it for up to 12 steps, towards 0.12 eV/Å. Atoms tagged 0 stayed where the potentials put them, and those tagged 2 moved as one body. The undoped stacks' and crystalline oxides' values were calculated beforehand in the DFT code, with the same PAW files. A threshold shift is the vacuum step of a blank, which is the same stack with a layer of HfO₂, less this stack's.", "check_against_measurements": "This method missed its check: for six elements, differences between mean shifts were 0.32 V off, where 0.25 was allowed and predicting no change gives 0.44. That supports a large change's direction, and not its size. The other quantities are unchecked. No measured shift was compared for B. No measured shift was compared for Lu.", "limits": "There is no silicon channel, gate metal or fixed charge, and the layer was put at the interface by hand. The potentials have no explicit long-range electrostatics. PET-MAD's energies favour large dipoles more than r²SCAN's do, so it probably exaggerates differences between layers. The slab's free faces can set its gap. The melt's height is fixed by an assumed volume for each oxide, which the added thickness mostly repeats.", "note": "This is one small glass. Its step scatters from glass to glass by 0.6 to 1.2 V, depending on the layer, so only the mean of many is a prediction. A state's shares are as the DFT code divides it among the atoms, and another division would give other shares.", "zero_of_the_shifts": "The blank only adds HfO₂ to HfO₂, which should shift nothing, yet its vacuum step lies 0.26 ± 0.05 V from that of the stack with no layer, for an unknown cause. So the zero of these shifts is unsure by about that much, and those from the blank were mostly more negative than the measured ones. This layer's mean shift is negative from the blank and positive from the stack with no layer, so the calculation doesn't show which way it moves a threshold.", "threshold_shift_of_all_cells_V": {"mean": -0.133, "standard_error": 0.079, "cells": 128, "mean_from_the_stack_with_no_layer": 0.132}, "r2SCAN": {"vacuum_step_hafnia_less_silica_eV": -1.362, "slab_gap_eV": 4.31, "highest_filled_state_shares": {"O": 0.93, "Si": 0.0, "Hf": 0.02, "B": 0.02, "Lu": 0.02}, "lowest_empty_state_shares": {"O": 0.39, "Si": 0.0, "Hf": 0.6, "B": 0.01, "Lu": 0.0}, "threshold_shift_V": 0.446, "largest_force_left_eV_per_angstrom": 0.117, "dopants": {"B": {"effective_coordination_number": 2.95, "oxygen_bond_angstrom": 1.376, "share_of_its_oxygens_on_Si": 0.41, "share_of_its_oxygens_on_Hf": 0.53}, "Lu": {"effective_coordination_number": 5.81, "oxygen_bond_angstrom": 2.222, "share_of_its_oxygens_on_Si": 0.17, "share_of_its_oxygens_on_Hf": 0.92}}, "Si_O_Si_bridges": 42, "oxygens_on_one_Si": 12, "O_O_bonds": 0}, "structure_from_the_learned_potentials": {"cell_angstrom": [10.5, 10.5, 29.0], "elements": "O O O O O O O O O O Si O O Si O Si O Si Si Si O O Si O Si Si O O O O O O O O O Si Si Si Si O O O O Si Si Si Si O O O O O O Si O Si Si Si O Si Si O O O Si O O O O O O O O O Hf O O Hf O O O O Hf Hf O Hf Hf O O O O O O O Hf Hf Hf O O O Hf O O O O Hf O O O O O Hf Hf O O O O Hf O O O Hf Hf O O Hf Hf O O O Hf O Hf O O Hf Hf O Hf O Hf O O O O O B B O Lu B O O O B O Lu B B O O O O O", "tags": "11111101011001100110110011000111111010000000110010101101010001010100000021221212222211112112111112211221111222121222221121212211222221111121221111111111111111111111", "positions_angstrom": [[4.534, 7.815, 18.064], [3.558, 8.984, 12.278], [9.752, 10.146, 10.943], [1.523, 0.507, 9.848], [10.2, 5.699, 10.991], [9.492, 4.035, 16.118], [4.453, 9.65, 6.82], [10.455, 0.543, 13.361], [8.537, 1.467, 6.371], [7.965, 6.955, 10.71], [3.314, 4.407, 10.981], [7.376, 3.233, 5.058], [0.946, 4.693, 7.06], [1.325, 1.364, 13.113], [5.994, 0.043, 10.625], [6.876, 3.673, 8.982], [5.668, 2.308, 6.583], [6.414, 10.183, 12.155], [1.832, 2.063, 10.29], [7.638, 4.477, 6.099], [7.726, 4.541, 10.063], [6.948, 2.124, 9.456], [7.037, 1.801, 5.844], [3.736, 7.984, 8.879], [8.124, 3.952, 16.925], [0.034, 10.328, 9.558], [4.227, 7.091, 6.472], [0.634, 2.072, 6.652], [2.06, 8.692, 6.953], [6.692, 8.616, 12.318], [1.968, 4.825, 11.819], [4.646, 4.546, 11.85], [7.876, 0.255, 12.656], [1.054, 2.18, 11.733], [0.346, 6.556, 13.382], [10.15, 5.696, 7.084], [6.658, 7.167, 11.658], [1.544, 3.213, 7.389], [5.978, 0.838, 9.23], [6.539, 0.26, 5.466], [0.088, 8.867, 8.786], [5.784, 6.479, 8.449], [7.687, 3.846, 7.597], [4.573, 2.698, 7.709], [4.864, 5.569, 13.091], [4.533, 6.703, 9.469], [0.469, 8.68, 7.204], [9.09, 5.178, 5.959], [5.278, 7.128, 10.808], [5.279, 3.87, 8.624], [5.087, 0.164, 12.998], [10.352, 9.984, 6.428], [3.248, 2.806, 10.648], [9.393, 10.127, 12.529], [9.738, 0.863, 8.558], [0.96, 6.101, 11.934], [5.798, 6.813, 6.841], [8.86, 5.743, 10.071], [4.536, 1.378, 8.665], [9.944, 0.983, 6.958], [3.575, 8.362, 7.29], [6.39, 6.125, 12.879], [6.461, 5.6, 6.012], [1.59, 2.264, 14.484], [6.073, 9.755, 6.683], [2.725, 0.554, 13.015], [9.519, 5.755, 8.577], [6.605, 8.215, 6.531], [3.15, 3.108, 7.048], [6.627, 10.364, 8.099], [1.504, 2.949, 8.977], [10.481, 7.232, 6.687], [4.687, 1.339, 22.124], [8.101, 7.974, 17.933], [1.185, 8.06, 23.514], [1.182, 9.314, 21.931], [2.839, 5.527, 16.619], [6.433, 5.476, 22.414], [2.92, 0.016, 20.128], [1.187, 6.589, 22.126], [6.433, 4.101, 23.884], [8.181, 9.316, 21.931], [9.934, 5.477, 22.414], [4.686, 2.809, 23.516], [8.192, 2.593, 17.966], [1.063, 3.894, 19.842], [6.404, 1.303, 18.654], [8.105, 5.1, 18.128], [8.184, 6.592, 22.124], [4.828, 2.578, 18.103], [9.854, 2.637, 20.038], [1.188, 4.063, 21.934], [6.399, 8.047, 19.907], [4.705, 0.09, 18.287], [2.837, 6.364, 18.568], [1.317, 9.113, 19.74], [9.938, 1.232, 18.659], [2.936, 1.661, 23.941], [2.934, 4.102, 23.892], [3.549, 8.36, 15.957], [8.219, 4.014, 19.872], [9.93, 1.662, 23.941], [2.936, 6.912, 23.942], [6.48, 5.22, 20.264], [6.408, 0.026, 20.257], [4.627, 4.55, 16.3], [1.151, 0.036, 18.22], [6.434, 9.352, 23.889], [8.185, 1.344, 22.115], [4.684, 6.591, 22.122], [1.102, 5.239, 18.387], [9.932, 0.226, 22.415], [4.709, 3.836, 19.836], [6.433, 6.91, 23.941], [9.934, 6.912, 23.94], [4.69, 9.315, 21.929], [4.682, 4.064, 21.933], [2.934, 0.226, 22.414], [5.338, 6.632, 16.263], [9.887, 5.127, 20.366], [1.183, 1.339, 22.131], [4.619, 9.111, 19.776], [4.686, 8.06, 23.514], [9.977, 10.466, 20.278], [2.935, 9.353, 23.883], [8.184, 2.81, 23.51], [3.001, 1.359, 18.282], [2.98, 7.906, 20.145], [8.184, 4.068, 21.928], [6.439, 1.659, 23.938], [8.184, 8.061, 23.515], [9.933, 4.104, 23.885], [6.437, 0.224, 22.413], [2.906, 5.172, 20.284], [2.894, 2.71, 19.769], [1.65, 9.084, 16.281], [8.104, 9.149, 19.767], [6.632, 3.992, 16.322], [1.184, 2.812, 23.518], [3.739, 6.756, 13.049], [2.935, 5.474, 22.418], [9.929, 9.354, 23.886], [8.161, 0.15, 18.371], [1.838, 8.045, 18.004], [9.623, 8.605, 13.077], [2.424, 0.601, 16.102], [0.175, 7.921, 13.676], [3.792, 10.219, 12.779], [3.484, 5.483, 9.741], [1.082, 4.21, 16.521], [2.389, 1.851, 15.549], [0.955, 2.585, 18.027], [4.629, 4.673, 14.385], [4.671, 5.205, 18.384], [3.076, 7.712, 12.325], [10.161, 8.525, 16.749], [6.482, 6.565, 18.344], [4.467, 7.642, 16.626], [9.475, 8.162, 17.824], [6.496, 2.698, 20.049], [1.929, 7.408, 11.596], [1.074, 8.538, 14.477], [9.972, 8.215, 19.174], [2.993, 2.855, 16.286]]}, "structure_after_r2SCAN": {"cell_angstrom": [10.5, 10.5, 29.0], "elements": "O O O O O O O O O O Si O O Si O Si O Si Si Si O O Si O Si Si O O O O O O O O O Si Si Si Si O O O O Si Si Si Si O O O O O O Si O Si Si Si O Si Si O O O Si O O O O O O O O O Hf O O Hf O O O O Hf Hf O Hf Hf O O O O O O O Hf Hf Hf O O O Hf O O O O Hf O O O O O Hf Hf O O O O Hf O O O Hf Hf O O Hf Hf O O O Hf O Hf O O Hf Hf O Hf O Hf O O O O O B B O Lu B O O O B O Lu B B O O O O O", "tags": "11111101011001100110110011000111111010000000110010101101010001010100000021221212222211112112111112211221111222121222221121212211222221111121221111111111111111111111", "positions_angstrom": [[4.221, 8.363, 18.082], [3.413, 9.074, 12.226], [9.753, 10.165, 10.934], [1.542, 0.496, 9.818], [10.162, 5.694, 11.002], [9.199, 4.577, 16.15], [4.453, 9.65, 6.82], [10.444, 0.531, 13.358], [8.537, 1.467, 6.371], [7.933, 6.946, 10.714], [3.284, 4.413, 11.024], [7.376, 3.233, 5.058], [0.946, 4.693, 7.06], [1.274, 1.421, 13.074], [5.975, 0.046, 10.624], [6.876, 3.673, 8.982], [5.668, 2.308, 6.583], [6.383, 10.187, 12.153], [1.831, 2.055, 10.272], [7.638, 4.477, 6.099], [7.721, 4.536, 10.065], [6.951, 2.122, 9.449], [7.037, 1.801, 5.844], [3.736, 7.984, 8.879], [7.852, 4.532, 16.992], [0.043, 10.33, 9.551], [4.227, 7.091, 6.472], [0.634, 2.072, 6.652], [2.06, 8.692, 6.953], [6.667, 8.624, 12.31], [1.925, 4.837, 11.834], [4.573, 4.56, 11.954], [7.851, 0.259, 12.642], [0.982, 2.169, 11.665], [0.306, 6.557, 13.389], [10.15, 5.696, 7.084], [6.63, 7.167, 11.668], [1.544, 3.213, 7.389], [5.978, 0.838, 9.23], [6.539, 0.26, 5.466], [0.088, 8.867, 8.786], [5.784, 6.479, 8.449], [7.687, 3.846, 7.597], [4.573, 2.698, 7.709], [4.786, 5.652, 13.14], [4.526, 6.697, 9.469], [0.469, 8.68, 7.204], [9.09, 5.178, 5.959], [5.261, 7.129, 10.809], [5.279, 3.87, 8.624], [5.045, 0.149, 12.988], [10.352, 9.984, 6.428], [3.228, 2.81, 10.682], [9.368, 10.13, 12.51], [9.738, 0.863, 8.558], [0.92, 6.114, 11.933], [5.798, 6.813, 6.841], [8.841, 5.746, 10.066], [4.536, 1.378, 8.665], [9.944, 0.983, 6.958], [3.575, 8.362, 7.29], [6.333, 6.15, 12.904], [6.461, 5.6, 6.012], [1.441, 2.458, 14.334], [6.073, 9.755, 6.683], [2.696, 0.64, 13.067], [9.519, 5.755, 8.577], [6.605, 8.215, 6.531], [3.15, 3.108, 7.048], [6.627, 10.364, 8.099], [1.504, 2.949, 8.977], [10.481, 7.232, 6.687], [4.345, 1.878, 22.163], [7.77, 8.579, 17.945], [0.843, 8.599, 23.553], [0.84, 9.853, 21.97], [2.574, 6.009, 16.662], [6.092, 6.014, 22.453], [2.592, 0.549, 20.181], [0.845, 7.127, 22.165], [6.091, 4.64, 23.923], [7.839, 9.855, 21.97], [9.592, 6.016, 22.453], [4.344, 3.347, 23.555], [7.899, 3.185, 18.04], [0.733, 4.458, 19.878], [6.065, 1.866, 18.665], [7.858, 5.689, 18.184], [7.842, 7.13, 22.163], [4.485, 3.179, 18.054], [9.528, 3.181, 20.124], [0.846, 4.601, 21.973], [6.068, 8.587, 19.933], [4.363, 0.665, 18.345], [2.534, 6.904, 18.604], [0.976, 9.656, 19.785], [9.598, 1.803, 18.729], [2.594, 2.2, 23.98], [2.592, 4.64, 23.931], [3.27, 8.844, 15.956], [7.898, 4.574, 19.916], [9.588, 2.201, 23.98], [2.594, 7.451, 23.981], [6.163, 5.757, 20.3], [6.066, 0.572, 20.28], [4.316, 4.94, 16.421], [0.818, 0.634, 18.349], [6.092, 9.891, 23.928], [7.843, 1.883, 22.154], [4.343, 7.129, 22.161], [0.8, 5.802, 18.416], [9.59, 0.765, 22.454], [4.38, 4.382, 19.879], [6.091, 7.448, 23.98], [9.592, 7.451, 23.979], [4.349, 9.854, 21.968], [4.34, 4.602, 21.972], [2.592, 0.765, 22.453], [5.042, 7.113, 16.313], [9.561, 5.683, 20.397], [0.842, 1.878, 22.17], [4.299, 9.644, 19.803], [4.344, 8.599, 23.553], [9.606, 11.005, 20.33], [2.593, 9.892, 23.922], [7.842, 3.349, 23.549], [2.621, 1.856, 18.362], [2.648, 8.444, 20.169], [7.843, 4.607, 21.967], [6.097, 2.198, 23.978], [7.842, 8.599, 23.554], [9.591, 4.642, 23.924], [6.095, 0.762, 22.452], [2.568, 5.715, 20.325], [2.579, 3.251, 19.802], [1.347, 9.501, 16.252], [7.756, 9.718, 19.799], [6.355, 4.576, 16.434], [0.842, 3.35, 23.557], [3.694, 6.86, 13.018], [2.593, 6.012, 22.458], [9.588, 9.892, 23.925], [7.817, 0.738, 18.418], [1.517, 8.596, 18.019], [9.572, 8.595, 13.024], [2.096, 1.021, 16.174], [0.07, 7.91, 13.702], [3.728, 10.27, 12.775], [3.488, 5.472, 9.772], [0.791, 4.749, 16.558], [2.088, 2.233, 15.53], [0.615, 3.16, 18.096], [4.469, 4.89, 14.496], [4.356, 5.763, 18.457], [3.002, 7.779, 12.284], [9.83, 9.197, 16.776], [6.179, 7.11, 18.341], [4.176, 8.13, 16.641], [9.142, 8.781, 17.838], [6.14, 3.232, 20.067], [1.858, 7.427, 11.572], [0.84, 8.508, 14.628], [9.644, 8.791, 19.184], [2.578, 3.314, 16.239]]}, "run_times": ["melt and quench of 2 cells with the learned potential PET-MAD, 64 runs (164 atoms): 1,990 to 3,538 s each on 4 vCPUs (AMD EPYC, Intel Xeon).", "r²SCAN relaxation, 128 runs (164 atoms): 103 to 1,039 s each on 16 vCPUs (AMD EPYC, Intel Xeon).", "HSE06 single point, 4 runs (164 atoms): 439 to 869 s each on 16 vCPUs (AMD EPYC, Intel Xeon)."]}